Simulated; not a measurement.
{"formula": "Cu2MnSiS4", "space_group": "Pmn2_1", "property": "lattice thermal conductivity", "of": {"temperature_K": 300}, "method": {"name": "the phonons' Boltzmann equation with three-phonon, four-phonon and isotope scattering but none by spins, and wave-like tunnelling between branches, on forces from r²SCAN", "program": "The DFT code, phono3py 4.13 and FourPhonon 1.3, with our own scripts for the force constants", "known_error": "In our test of r²SCAN near 300 K on 44 crystals that are bonded in three dimensions, it lay typically 13% above single crystals' measured values and 50% above polycrystals', and one in ten was off by a factor of 2. None of those was a metal or a magnet, or held hydrogen."}, "notes": ["The crystal is taken as perfectly ordered, and any mixing of its elements on one kind of site, as in a solid solution, would usually lower the conductivity, and greatly if their masses differ widely.", "The conductivity is a mean over directions, for the perfect lattice as it is at 0 K, whether or not that survives to this temperature.", "The force constants were fitted to the forces in 46 randomly displaced supercells, with Born charges found by perturbation theory with PBEsol+U, on the crystal as relaxed in that, with a U of 3.9 eV on Mn.", "The strongest bonds set the cubic forces' share, which says little of a loosely held atom.", "The carriers' medians are weighted by the heat that each mode carries, and that of the free path needn't be the product of the other two. These medians follow whichever modes still carry the heat, so more scattering can raise them.", "Branches are counted from the lowest at each wavevector.", "The phonons' mesh has 441 wavevectors, and a listed mode's share of the heat is that of all its equivalent wavevectors together. The modes nearest Γ also stand for the longer waves that the mesh misses, so their shares, and those of the lowest frequencies, depend on the mesh.", "Tunnelling between branches is in the conductivity, and is left out of the shares of the heat and of the medians.", "The grains' walls are taken to scatter every phonon. The values by axis within one grain have the bulk crystal's tunnelling.", "An element's sites are numbered in the order in which the structure lists them.", "The heat capacity and the diffusivity too are the vibrations' alone.", "Wavevectors q are in the reciprocal axes of the conventional cell.", "The remaining notes are on the crystal's structure and ground state.", "r²SCAN can choose the wrong magnetic order, or give one to a crystal that really has none."], "caution": "The crystal's structure or ground state is in some doubt; see the notes after the results.", "values": {"conductivity_W_per_m_K": 4.5, "conductivity_by_axis_W_per_m_K": {"a": 4.6, "b": 4.0, "c": 5.0}, "isotopically_pure_conductivity_W_per_m_K": 4.6, "conductivity_in_100_nm_grains_W_per_m_K": 2.1, "conductivity_by_axis_within_one_100_nm_grain_W_per_m_K": {"a": 2.2, "b": 1.9, "c": 2.3}, "frequency_below_which_heat_is_carried_in_100_nm_grains_cm-1": {"50%": 49, "90%": 86}, "percent_of_heat_by_the_lowest_three_branches_in_100_nm_grains": 83, "lattice_thermal_diffusivity_mm2_per_s": 2.3, "isochoric_heat_capacity_MJ_per_m3_K": 1.98, "heat_carriers": {"median_free_path_nm": 120, "median_speed_km_per_s": 2.5, "median_lifetime_ps": 36, "percent_of_heat_capacity_that_carries_half_the_heat": 0.32}, "frequency_below_which_heat_is_carried_cm-1": {"50%": 38, "90%": 63}, "percent_of_heat_by_frequency_cm-1": {"0 to 20": 17, "20 to 30": 15, "30 to 40": 22, "40 to 50": 18, "50 to 60": 14, "60 to 70": 6, "70 to 80": 2, "80 to 90": 1, "over 90": 4}, "percent_of_heat_by_branch": {"1": 32, "2": 36, "3": 24, "4": 1, "5": 1, "6": 1, "7 to 48": 6}, "modes_that_carry_the_most_heat": [{"branch": 3, "at": "q = (1/7, 0, 0)", "equivalent_wavevectors": 2, "frequency_cm-1": 35, "speed_km_per_s": 5.3, "lifetime_ps": 57, "percent_of_heat": 4.0}, {"branch": 3, "at": "q = (1/7, 0, 1/9)", "equivalent_wavevectors": 4, "frequency_cm-1": 48, "speed_km_per_s": 5.0, "lifetime_ps": 36, "percent_of_heat": 4.0}, {"branch": 3, "at": "q = (0, 0, 1/9)", "equivalent_wavevectors": 2, "frequency_cm-1": 38, "speed_km_per_s": 6.0, "lifetime_ps": 45, "percent_of_heat": 3.8}, {"branch": 1, "at": "q = (1/7, 0, 0)", "equivalent_wavevectors": 2, "frequency_cm-1": 17, "speed_km_per_s": 2.6, "lifetime_ps": 210, "percent_of_heat": 3.7}, {"branch": 2, "at": "q = (0, 0, 1/9)", "equivalent_wavevectors": 2, "frequency_cm-1": 16, "speed_km_per_s": 2.5, "lifetime_ps": 220, "percent_of_heat": 3.3}, {"branch": 2, "at": "q = (0, 1/7, 0)", "equivalent_wavevectors": 2, "frequency_cm-1": 20, "speed_km_per_s": 2.6, "lifetime_ps": 150, "percent_of_heat": 3.2}, {"branch": 2, "at": "q = (1/7, 0, 1/9)", "equivalent_wavevectors": 4, "frequency_cm-1": 28, "speed_km_per_s": 3.0, "lifetime_ps": 76, "percent_of_heat": 3.0}, {"branch": 3, "at": "q = (0, 1/7, 1/9)", "equivalent_wavevectors": 4, "frequency_cm-1": 52, "speed_km_per_s": 5.0, "lifetime_ps": 24, "percent_of_heat": 3.0}], "heat_capacity_weighted_anharmonic_linewidth_percent_of_frequency": 2.6, "cubic_forces_at_classical_thermal_displacements_percent_of_harmonic": 21, "four_phonon_percent_of_heat_carrying_phonons_scattering": 13, "tunnelling_percent_of_conductivity": 4}, "structure": {"cell": {"a": 7.49, "b": 6.38, "c": 6.16}, "sites": [["Cu", "4b", 0.2485, 0.1764, 0], ["Mn", "2a", 0, 0.3441, 0.4913], ["Si", "2a", 0, 0.6762, 0.9909], ["S", "2a", 0, 0.3569, 0.8838], ["S", "2a", 0, 0.6904, 0.3388], ["S", "4b", 0.2312, 0.8364, 0.8696]], "relaxed_in": "r²SCAN", "starting_structure": "a calculated one from the Materials Project"}, "ground_state": {"method": "r²SCAN", "program": "dft", "energy_above_hull_meV_per_atom": 0, "magnetic_order": "antiferromagnetic"}, "notes_on_the_results": {"notes": ["The forces are those of the antiferromagnetic state that was calculated, at 0 K. Its spins then have less symmetry than the crystal, so the fit averages the force constants over their domains, and misses the harmonic forces by 0.4%. Heat that the spins carry is left out, and so is their scattering of phonons. That scattering would lower the lattice's part, above all where the spins are disordered. In our test at 300 K, MnF₂, MnO and MnTe, and NiO and Fe₂O₃ with a U, came out at 0.7 to 1.4 times their measured conductivities, but Cr₂O₃ at 3.4 times.", "The conductivity would be 14% higher without four-phonon scattering, and unchanged in the relaxation-time approximation.", "Our own correction for the longest sound waves, which phono3py's mesh samples poorly, gives 20% of the conductivity.", "Tunnelling isn't calculated again for the mean values without four-phonon scattering, with one isotope of each element and in grains, but is held at 0.16 W/(m K).", "By the fitted force constants, the lowest optical mode at Γ is 61 cm⁻¹, moving the atoms mostly along a, with 78% of its kinetic energy on Cu and 22% on S (11% on S1); and the lowest mode of the waves that double the cell, at q = (1/2, 0, 0), is 54 cm⁻¹, with 53% of its kinetic energy on Cu, 30% on S (17% on S3) and 12% on Mn.", "A separate calculation of its harmonic spectrum, by frozen waves, found no imaginary mode at its own wavevectors.", "The remaining notes are on the crystal's structure and ground state.", "Without a U, the gap in r²SCAN of a compound with moments on an open d shell can be several times too narrow."]}, "run_times": {"this_property": ["Drawing of randomly displaced supercells: 3 s on 4 vCPUs (Intel Xeon).", "r²SCAN single point, 50 runs (spin-polarised): from 36 s (96 atoms, 4 k-points) to 4.1 min (160 atoms, 6 k-points) on 16 vCPUs (AMD EPYC), summing to 69 min.", "PBEsol+U single point (32 atoms, 16 k-points, spin-polarised): 30 s on 4 vCPUs (AMD EPYC).", "PBEsol+U single point (32 atoms, 72 k-points, spin-polarised): 38 s on 16 vCPUs (AMD EPYC).", "PBEsol+U relaxation (32 atoms, 16 k-points, spin-polarised, 5 steps): 29 s on 16 vCPUs (AMD EPYC).", "PBEsol+U single point with band energies, 2 runs (32 atoms, 72 k-points, spin-polarised): 35 s (bands at 5 k-points) and 1.8 min (bands at 75 k-points) on 16 vCPUs (AMD EPYC).", "PBEsol+U DFPT permittivity and Born charges with their ground state (32 atoms, 32 k-points, 256-point k-mesh for the field's response in a reduced basis, spin-polarised): 13 min on 32 vCPUs (AMD EPYC).", "phono3py and FourPhonon, phonon Boltzmann transport with three-phonon scattering and randomly sampled four-phonon processes, after a fit of force constants to given forces (16 atoms, 441 three-phonon q-points): 3.4 min on 16 vCPUs (AMD EPYC).", "Together these used 27 vCPU-hours."]}}